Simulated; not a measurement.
{"formula": "CaY5Se6", "space_group": "C2/m", "property": "relaxed structure and formation energy", "method": {"name": "r²SCAN", "program": "dft", "known_error": "On compounds other than oxides and halides in our tests, it missed measured formation enthalpies by 0.06 eV per atom and volumes by 1.6% on average. Its competing phases and elements may have used any of our builds. Put on one zero, their energies agreed within 0.13 meV per atom in nine of ten, but about one magnetic run in fifty ended in another state."}, "notes": ["A learned potential took the relaxation's first steps, and DFT finished it. No distortion of lower symmetry was looked for, except any that an order of spins or orbitals brings, so the crystal may be unstable against one.", "The hull is built from a list of measured and predicted phases of these elements, in the same method. Most of those were relaxed by a learned potential and then loosely by DFT, which in a few left the potential's cell as it was.", "In our tests the cohesive energies of 22 transition metals missed by 0.4 eV per atom on average, and a compound carries its elements' errors in proportion.", "The states at the Fermi level are averaged over about 0.1 eV.", "A label such as Y1 counts that element's sites, in the structure's order.", "The formation energy is relative to fcc Ca, hcp Y (ferromagnetic in r²SCAN, unlike the real metal; the moments lower that metal by about 40 meV per Y atom) and trigonal Se.", "Our list of phases has no other structure of this formula, so none was compared."], "structure": {"cell": {"a": 7.053, "b": 12.279, "c": 7.084, "beta": 109.46}, "sites": [["Ca", "2a", 0, 0, 0], ["Y", "2d", 0, 0.5, 0.5], ["Y", "4g", 0, 0.3325, 0], ["Y", "4h", 0, 0.1656, 0.5], ["Se", "4i", 0.2507, 0, 0.752], ["Se", "8j", 0.2495, 0.3335, 0.7485]], "relaxed_in": "r²SCAN", "before_relaxation": {"source": "a calculated one from the Alexandria database", "space_group": "C2/m", "cell": {"a": 7.085, "b": 12.311, "c": 7.116, "beta": 109.42}, "sites": [["Ca", "2a", 0, 0, 0], ["Y", "2d", 0, 0.5, 0.5], ["Y", "4g", 0, 0.3323, 0], ["Y", "4h", 0, 0.1661, 0.5], ["Se", "4i", 0.2504, 0, 0.7519], ["Se", "8j", 0.2496, 0.3336, 0.7486]]}}, "values": {"formation_energy_eV_per_atom": -2.054, "energy_above_hull_meV_per_atom": 10, "cohesive_energy_eV_per_atom": 5.21, "band_gap_eV": 0.0, "states_at_fermi_level_per_eV_per_atom": 0.42, "unenhanced_sommerfeld_coefficient_mJ_per_K2_per_mol_of_atoms": 1.0, "density_g_per_cm3": 5.5, "volume_Å3_per_atom": 24.1, "magnetic_order": "none", "dimensions_of_bonding": 3, "is_polar": false, "nearest_neighbours_Å": {"Ca–Se": 2.88, "Y–Se": 2.88}, "neighbours": {"Ca": "6 Se (2 at 2.88 and 4 at 2.89 Å) [CaSe₆ octahedron]", "Y1": "6 Se (4 at 2.88 and 2 at 2.89 Å) [YSe₆ octahedron]", "Y2": "6 Se at 2.89 Å [YSe₆ octahedron]", "Y3": "6 Se (2 at 2.88, 2 at 2.89 and 2 at 2.90 Å) [YSe₆ octahedron]", "Se1": "1 Ca at 2.88 Å and 5 Y at 2.89 Å", "Se2": "5 Y (2 at 2.88, 2 at 2.89 and 1 at 2.90 Å) and 1 Ca at 2.89 Å"}, "lowest_mixture_of_other_formulas": [{"formula": "CaY2Se3", "space_group": "P-3m1", "share_of_atoms": 0.5, "formation_energy_eV_per_atom": -2.117, "structure_is_from": "OQMD"}, {"formula": "YSe", "space_group": "P6_3/mmc", "share_of_atoms": 0.5, "formation_energy_eV_per_atom": -2.01, "structure_is_from": "OQMD"}], "energy_above_that_mixture_meV_per_atom": 10}, "notes_on_the_results": {"notes": ["Through its 6 Se, Ca shares edges with 12 Y, and corners with 6 Y. Through their 6 Se, Y1 and Y3 each share edges with 2 Ca and 10 Y, and corners with 2 Ca and 4 Y (Y–Se–Y 179 to 180°). Through its 6 Se, Y2 shares edges with 3 Ca and 9 Y, and corners with 6 Y (Y–Se–Y 179 to 180°).", "The YSe in the mixture lies 3 meV per atom below a measured form, which is in space group Fm-3m (COD 1538958).", "The relaxed crystal is itself among the listed phases, one from Alexandria.", "No lower state came from starting with parallel spins."]}, "run_times": {"relaxation_and_ground_state": ["The learned potential PET-MAD, first guess at the structure, which DFT may not use (12 atoms): 10 s on 4 vCPUs (AMD EPYC).", "r²SCAN single point, 2 runs (12 atoms): 18 s (32 k-points, spin-polarised) and 18 s (5×5×5 k-mesh, light settings) on 4 vCPUs (AMD EPYC).", "r²SCAN single point, 3 runs (12 atoms): from 9 s (5×5×5 k-mesh, spin-polarised, light settings) to 16 s (288 k-points) on 16 vCPUs (AMD EPYC), summing to 36 s.", "r²SCAN relaxation (12 atoms, 135 k-points, 4 steps): 15 s on 16 vCPUs (AMD EPYC).", "r²SCAN single point with band energies (12 atoms, 180 k-points, bands at 222 k-points): 19 s on 16 vCPUs (AMD EPYC).", "Together these used 22 vCPU-minutes."]}}